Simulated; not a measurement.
{"reaction": "GaEt3 → GaHEt2 + C2H4", "what": "β-Hydride elimination from Et in triethylgallium (TEGa), in the gas", "ligands": {"Et": "ethyl"}, "about": "Each species is calculated as one uncharged molecule in vacuum, in its lowest form found, whatever its form in a real solid, liquid or vapour. Molecules are chosen to fill series, and some have never been made.", "series": ["β-Hydride elimination from Et in MEt3, in the gas", "β-Hydride elimination from X in GaX3, in the gas", "β-Hydride elimination from Et in GaEtZ2, in the gas"], "method": {"program": "The DFT code, in Gaussian basis sets, with all electrons and scalar relativity (X2C).", "structures": "Shapes, conformers and spins were searched with the learned potential OrbMol-v2. The lowest few of each spin were then relaxed in PBE0-D3(BJ), which also gave the harmonic vibrations. That used x2c-TZVPPall on C and H, and the energies' basis on other atoms.", "energies": "Single points on those structures, each with a search for lower electronic states, in x2c-TZVPPall (quadruple zeta from K on) with added diffuse functions, and with no counterpoise correction. Open shells are unrestricted, and so is a singlet where that lowers it. Each species has the spin that is lowest in ωB97M-V, which is the main method. ωB97M(2) is a double hybrid.", "CCSD(T)": "On restricted Hartree–Fock orbitals, in x2c-TZVPPall, plus MP2's change on going to x2c-QZVPPall with added diffuse functions. Hf to Hg instead have cc-pwCVTZ-PP and cc-pwCVQZ-PP, with core potentials. The valence is correlated, with any shells just under it, and the rest is frozen. It isn't extrapolated to a complete basis.", "thermal_terms": "An ideal gas at 1 bar, of rigid rotors with PBE0-D3(BJ)'s unscaled harmonic vibrations. The entropy of modes under about 100 cm⁻¹ is damped by Grimme's formula. Only one conformer counts, so entropies and free energies of floppy molecules are rough. All the methods share these terms, and the spin–orbit shift.", "charges_and_bond_orders": "Intrinsic charges and spin populations come from the DFT code's own form of intrinsic atomic orbitals, and bond orders are Wiberg–Mayer indices in similar orbitals.", "spin_orbit_coupling": "Only degenerate radicals' first-order lowering is counted, from their PBE0 orbitals, or for a free atom from the DFT code's built-in PBE atom."}, "check_against_measurements": "This kind of step is unchecked, as the check had no such case. On 16 measured enthalpies of reductive elimination (of H2, CH4, SiH4 or a halogen, mostly from groups 13 and 14), ωB97M-V is off by a mean of 11 kJ/mol (3.7%), and passes the marks that were set beforehand.", "check_of_the_search": "Of 139 random reactions that were searched again, with 2.5 times the effort and other random starts, 0 of 263 species and 2 of 32 saddles came out over 4 kJ/mol lower. The largest fall in a barrier was 41 kJ/mol (13%). The reaction enthalpies moved by a mean of 0.1 kJ/mol (0.04%). That leaves out 1 whose repeat hadn't ended.", "products_less_reactants": {"enthalpy_at_298_K_kJ_per_mol": {"ωB97M-V": 110.2, "PBE0-D3(BJ)": 123.9, "r²SCAN-D4": 115.8, "ωB97M(2)": 112.5, "CCSD(T)": 109.8}, "agreement": "The 5 values agree on its sign. They span 14 kJ/mol, or 13% of ωB97M-V's.", "its_parts_kJ_per_mol": {"ωB97M-V electronic energy": 126.5, "spin–orbit shift": 0.0, "PBE0-D3(BJ) zero-point energy": -17.8, "heating to 298 K": 1.5}, "PBE0-D3(BJ)_entropy_at_298_K_J_per_mol_K": 159, "ωB97M-V_Gibbs_energy_at_1_bar_kJ_per_mol": {"298 K": 63, "500 K": 29, "700 K": -5}, "D3(BJ)_dispersion's_part_of_PBE0's_value_kJ_per_mol": 9.6}, "barrier": {"path": "One step, in the reactant's spin, in which a hydrogen moves from the ligand's β carbon to the centre, through a four-membered ring. No other mechanism was searched, and one may be faster.", "search": "It's the lowest found in 32 tries with the learned potential OrbMol-v2, refined in PBE0-D3(BJ). Only the potential's own saddle, which lies close by, was followed downhill to both sides.", "check_against_measurements": "A check on 9 measured activation energies (of β-hydride elimination from alkyls of B, Al and Ga, and of the decay of SiH4, Si2H6 and GeH4) missed its marks, as only 5 gave a saddle in PBE0. With ωB97M-V added for such saddles, 9 of the same cases give one, and ωB97M-V is off by a mean of 10 kJ/mol (6.3%), and most on Si2H6, whose saddle lies under its products. Its changes between like molecules are 83% off, and too few are clear for a verdict.", "from_the_separate_reactants_to_the_saddle_without_tunnelling": {"enthalpy_at_298_K_kJ_per_mol": {"ωB97M-V": 141.6, "PBE0-D3(BJ)": 137.0, "r²SCAN-D4": 123.3, "ωB97M(2)": 142.3, "CCSD(T)": 139.4}, "agreement": "The 5 values agree on its sign. They span 19 kJ/mol, or 13% of ωB97M-V's.", "its_parts_kJ_per_mol": {"ωB97M-V electronic energy": 153.5, "spin–orbit shift": 0.0, "PBE0-D3(BJ) zero-point energy": -8.6, "heating to 298 K": -3.3}, "PBE0-D3(BJ)_entropy_at_298_K_J_per_mol_K": -20, "ωB97M-V_Gibbs_energy_at_1_bar_kJ_per_mol": {"298 K": 148, "500 K": 150, "700 K": 151}, "D3(BJ)_dispersion's_part_of_PBE0's_value_kJ_per_mol": -4.4}, "saddle_in_PBE0-D3(BJ)": {"imaginary_wavenumber_cm⁻¹": 720, "breaking": [{"bond": "C–H", "length_Å": 1.704, "order": 0.29}, {"bond": "Ga–C", "length_Å": 2.174, "order": 0.48}], "forming": [{"bond": "Ga–H", "length_Å": 1.677, "order": 0.56}], "moving_hydrogen's_intrinsic_charge_e": -0.1, "centre's_intrinsic_charge_e": 0.67, "atoms_Å": "Ga 0.000 0.000 0.000; C -2.639 -0.537 1.177; C -1.219 -1.079 1.111; H -3.288 -1.162 1.797; H -2.670 0.470 1.602; H -3.091 -0.483 0.184; H -1.220 -2.094 0.703; H -0.789 -1.153 2.114; C -0.886 2.058 -0.506; C -0.198 2.045 0.712; H -0.894 0.554 -1.306; H -1.968 2.039 -0.521; H -0.426 2.489 -1.387; H 0.804 2.450 0.761; H -0.756 1.994 1.637; C 2.299 0.904 -1.591; C 1.863 -0.180 -0.617; H 1.675 0.910 -2.488; H 2.234 1.901 -1.146; H 3.335 0.771 -1.916; H 2.513 -0.190 0.262; H 1.960 -1.166 -1.081"}}, "rates": {"method": "Transition-state theory for this one path, with no tunnelling or recrossing. It's capped where the step or its reverse would outrun the collisions of hard spheres 5 Å across. It's the forward rate alone, in the high-pressure limit, so a small molecule at a reactor's pressure can be far slower, and a surface far faster. The rates aren't checked against measurements, and an error of 10 kJ/mol changes one 8-fold at 300 °C. The methods share their entropies, whose error can be tenfold too, and isn't in the spread.", "200 °C": {"log10_of_the_rate_per_s": {"ωB97M-V": -3.5, "PBE0-D3(BJ)": -3.0, "r²SCAN-D4": -1.5, "ωB97M(2)": -3.6, "CCSD(T)": -3.3}, "spread_across_methods_in_powers_of_ten": 2.1, "in_ωB97M-V": {"set_by": "the saddle", "ΔH_kJ_per_mol": 141, "log10_of_the_prefactor_of_exp(−ΔH/RT)_per_s": 12.0}}, "300 °C": {"log10_of_the_rate_per_s": {"ωB97M-V": -0.6, "PBE0-D3(BJ)": -0.2, "r²SCAN-D4": 1.0, "ωB97M(2)": -0.7, "CCSD(T)": -0.4}, "spread_across_methods_in_powers_of_ten": 1.7, "in_ωB97M-V": {"set_by": "the saddle", "ΔH_kJ_per_mol": 141, "log10_of_the_prefactor_of_exp(−ΔH/RT)_per_s": 12.2}}, "400 °C": {"log10_of_the_rate_per_s": {"ωB97M-V": 1.4, "PBE0-D3(BJ)": 1.8, "r²SCAN-D4": 2.8, "ωB97M(2)": 1.4, "CCSD(T)": 1.6}, "spread_across_methods_in_powers_of_ten": 1.5, "in_ωB97M-V": {"set_by": "the saddle", "ΔH_kJ_per_mol": 140, "log10_of_the_prefactor_of_exp(−ΔH/RT)_per_s": 12.3}}}, "species": [{"species": "GaEt3", "name": "triethylgallium (TEGa)", "formula": "C6H15Ga", "spin": "singlet", "starts_relaxed": {"by the learned potential": 32, "by DFT, until clearly higher": 3}, "in_PBE0-D3(BJ)": {"bonds_to_the_centre": [{"ligand": "Et", "count": 3, "distances_Å": {"Ga–C": 1.974}, "bond_order": 0.86, "relaxed_force_constant_N_per_m": 217, "ligand's_intrinsic_charge_e": -0.29}], "angles_degrees": {"C–Ga–C": [120]}, "centre's_charge_e": {"intrinsic": 0.88, "Bader": 1.28}, "dipole_moment_D": 0.02, "highest_filled_level_eV": -6.82, "orbital_gap_eV": 6.27, "zero_point_energy_kJ_per_mol": 507.6, "entropy_at_298_K_J_per_mol_K": 442, "strongest_harmonic_infrared_bands_[cm⁻¹,km/mol]": [[552, 59], [561, 51], [3028, 222], [3091, 105], [3107, 108]], "atoms_Å": "Ga 0.000 0.000 0.000; C 2.707 -1.187 0.289; C 1.537 -1.037 -0.676; H 3.120 -0.216 0.574; H 2.404 -1.682 1.215; H 3.526 -1.773 -0.138; H 1.160 -2.021 -0.981; H 1.864 -0.566 -1.610; C -1.190 1.542 2.240; C 0.019 0.703 1.844; H -1.132 1.892 3.275; H -2.121 0.979 2.142; H -1.291 2.427 1.607; H 0.126 -0.157 2.516; H 0.945 1.273 1.975; C -1.428 -0.180 -2.598; C -1.562 0.319 -1.164; H -1.241 -1.256 -2.635; H -2.328 0.012 -3.190; H -0.595 0.302 -3.115; H -2.427 -0.145 -0.675; H -1.778 1.393 -1.146"}}, {"species": "GaHEt2", "name": "diethylhydridogallium", "formula": "C4H11Ga", "spin": "singlet", "starts_relaxed": {"by the learned potential": 32, "by DFT, until clearly higher": 3}, "in_PBE0-D3(BJ)": {"bonds_to_the_centre": [{"ligand": "H", "count": 1, "distances_Å": {"Ga–H": 1.568}, "bond_order": 0.92, "relaxed_force_constant_N_per_m": 212, "ligand's_intrinsic_charge_e": -0.17}, {"ligand": "Et", "count": 2, "distances_Å": {"Ga–C": 1.968}, "bond_order": 0.89, "relaxed_force_constant_N_per_m": 222, "ligand's_intrinsic_charge_e": -0.29}], "angles_degrees": {"C–Ga–C": [121], "C–Ga–H": [119, 120]}, "centre's_charge_e": {"intrinsic": 0.74, "Bader": 1.25}, "dipole_moment_D": 0.68, "highest_filled_level_eV": -7.02, "orbital_gap_eV": 6.04, "zero_point_energy_kJ_per_mol": 355.6, "entropy_at_298_K_J_per_mol_K": 382, "strongest_harmonic_infrared_bands_[cm⁻¹,km/mol]": [[562, 64], [641, 122], [1919, 265], [3033, 80], [3109, 69]], "atoms_Å": "Ga 0.000 0.000 0.000; H -1.226 0.073 0.975; C 1.336 1.103 -2.405; C 0.130 1.278 -1.491; H 1.360 1.849 -3.205; H 1.341 0.120 -2.883; H 2.276 1.191 -1.855; H -0.804 1.213 -2.061; H 0.118 2.283 -1.053; C 1.166 -2.307 1.461; C 1.389 -1.365 0.285; H 0.233 -2.865 1.358; H 1.972 -3.039 1.562; H 1.103 -1.762 2.406; H 1.483 -1.928 -0.652; H 2.344 -0.837 0.386"}}, {"species": "C2H4", "name": "ethylene", "formula": "C2H4", "smiles": "C=C", "spin": "singlet"}], "run_times": ["search over shapes, conformers and spins, with the learned potential OrbMol-v2, 3 runs (6 to 22 atoms): 14 to 132 s each on 4 vCPUs (AMD EPYC).", "PBE0-D3(BJ) relaxations and vibrations, in the DFT code, 2 runs (16 to 22 atoms): 70 to 119 s each on 8 vCPUs (AMD EPYC).", "single points in four functionals, with PBE0's charges and bond orders, in the DFT code, 3 runs (16 to 22 atoms): 46 to 78 s each on 8 vCPUs (AMD EPYC).", "PBE0-D3(BJ) relaxations and vibrations, in the DFT code (6 atoms): 10 s on 4 vCPUs (AMD EPYC).", "single points in four functionals, with PBE0's charges and bond orders, in the DFT code (6 atoms): 17 s on 4 vCPUs (AMD EPYC).", "CCSD(T) in a triple-zeta basis, and MP2 in a quadruple-zeta one, in the DFT code, 2 runs (22 atoms): 151 to 157 s each on 32 vCPUs (AMD EPYC).", "CCSD(T) in a triple-zeta basis, and MP2 in a quadruple-zeta one, in the DFT code (16 atoms): 55 s on 16 vCPUs (AMD EPYC).", "CCSD(T) in a triple-zeta basis, and MP2 in a quadruple-zeta one, in the DFT code (6 atoms): 5 s on 4 vCPUs (AMD EPYC).", "search for the saddle point, with the learned potential OrbMol-v2 (22 atoms): 432 s on 4 vCPUs (AMD EPYC).", "PBE0-D3(BJ) saddle search and vibrations, in the DFT code (22 atoms): 61 s on 8 vCPUs (AMD EPYC)."]}